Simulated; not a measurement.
{"formula": "VRh4Al5", "space_group": "P4/mmm", "property": "plasma frequency and Fermi velocity", "method": {"name": "r²SCAN", "program": "The DFT code and BoltzTraP2 26.3.1", "known_error": "In our tests on 28 metals, its plasma frequencies missed the measured ones by 13% in the median and were mostly too high, most of all in the magnets Fe and FeSn, at 1.7 and 2.6 times the measured."}, "notes": ["BoltzTraP2 interpolated the bands from 3582 irreducible k-points. The sums over the Fermi surface are at 300 K, without spin–orbit coupling. The plasma frequency is Drude's, unscreened. All electrons are taken to have one mean free path λ, which isn't calculated. Correlations that make electrons heavier are left out.", "These are the figures of the magnetic order that is given, and can change much with that order."], "caution": "The crystal's structure or ground state is in some doubt; see the notes after the results.", "values": {"plasma_frequency_eV": 3.17, "rms_fermi_velocity_1e5_m_per_s": 4.06, "resistivity_times_mean_free_path_1e-16_ohm_m2": 22.0, "lowest_plasma_frequency_eV": 2.07, "highest_plasma_frequency_eV": 3.6, "resistivity_times_mean_free_path_along_best_axis_1e-16_ohm_m2": 16.5, "resistivity_times_mean_free_path_along_worst_axis_1e-16_ohm_m2": 64.2}, "structure": {"cell": {"a": 2.981, "c": 15.179}, "sites": [["V", "1a", 0, 0, 0], ["Rh", "2g", 0, 0, 0.2056], ["Rh", "2g", 0, 0, 0.4021], ["Al", "1d", 0.5, 0.5, 0.5], ["Al", "2h", 0.5, 0.5, 0.1079], ["Al", "2h", 0.5, 0.5, 0.3032]], "relaxed_in": "r²SCAN", "starting_structure": "a calculated one from the Alexandria database"}, "ground_state": {"method": "r²SCAN", "program": "dft", "energy_above_hull_meV_per_atom": 31, "magnetic_order": "antiferromagnetic"}, "notes_on_the_results": {"notes": ["The plasma frequency is 3.60 eV in the ab plane and 2.07 along c, with a root mean square of 3.17. On their own k-mesh, these sums have 0.31 states per eV and atom at the Fermi level.", "The resistivity times λ is 16.5 × 10⁻¹⁶ Ω m² in the ab plane and 64.2 along c, with a harmonic mean of 22.0.", "The remaining notes are on the crystal's structure and ground state.", "Only some starts reach its moments, and DFT often gives such a metal moments that the real one lacks, so this one's may not be real."]}, "run_times": {"this_property": ["r²SCAN single point with band energies, 24 runs (20 atoms, 576 k-points, spin-polarised): from 22 s (bands at 35 k-points) to 78 s (bands at 320 k-points) on 16 vCPUs, summing to 20 min.", "BoltzTraP2, band interpolation and Boltzmann transport, 5 runs (20 atoms, 34 bands): from 6 s (35 irreducible k-points) to 19 s (1,300 irreducible k-points) on 4 vCPUs (AMD EPYC), summing to 49 s.", "BoltzTraP2, band interpolation and Boltzmann transport (20 atoms, 34 bands, 3,582 irreducible k-points): 73 s on 32 vCPUs (AMD EPYC).", "Together these used 6.1 vCPU-hours."]}}